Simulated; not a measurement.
{"formula": "Ca3Au4Ge2", "space_group": "C2/m", "property": "Bader charges", "method": {"name": "r²SCAN, with Bader's analysis of the density", "program": "our DFT code", "known_error": "In our tests on over 100 crystals, our DFT code's and VASP's mean charges of an element differed by 0.01 e in the median, and by about 0.3 e at most, in perchlorates, where our DFT code's match a calculation with all the electrons."}, "notes": ["A Bader charge is not an oxidation state: in a salt it's usually smaller, and in an alloy it also counts how the atoms share the space.", "Our own script averages the atoms' charges, and gives any maximum of the density on a bond between two like atoms of a non-metal or metalloid to those atoms.", "Electrons between the atoms, as in an electride, count as an atom's unless the density has a maximum there.", "The values leave out spin–orbit coupling."], "structure": {"cell": {"a": 10.68, "b": 4.54, "c": 8.784, "beta": 112.94}, "sites": [["Ca", "2a", 0, 0, 0], ["Ca", "4i", 0.3562, 0, 0.3142], ["Au", "4i", 0.0917, 0, 0.4127], ["Au", "4i", 0.2822, 0, 0.9316], ["Ge", "4i", 0.3499, 0, 0.6812]], "relaxed_in": "r²SCAN", "starting_structure": "a calculated one from the Alexandria database"}, "values": {"mean_charges_e": {"Ca": 1.44, "Au": -1.0, "Ge": -0.16}, "mean_basin_volumes_Å3": {"Ca": 13.6, "Au": 28.2, "Ge": 21.2}}, "ground_state": {"method": "r²SCAN", "program": "our DFT code", "energy_above_hull_meV_per_atom": 40, "magnetic_order": "none"}, "run_times": {"this_property": ["Our DFT code, r²SCAN single point with Bader charges (9 atoms, 480 k-points): 14 s on 16 vCPUs (AMD EPYC)."]}}